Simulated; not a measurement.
{"title": "A matched pair for the selective deposition of HfO₂: Hf(NMe₂)₄, with AcOH as the inhibitor, on Mo(110) and on HfO₂", "precursor": "Hf(NMe₂)₄ [tetrakis(dimethylamido)hafnium]", "inhibitor": "AcOH [acetic acid]", "co-reactant": "H₂O [water]", "series": ["Selective deposition: Hf(NMe₂)₄ [tetrakis(dimethylamido)hafnium], after AcOH [acetic acid], on two surfaces. The first is each member in turn, and the second is amorphous HfO₂ with 6.7 OH per nm²", "Selective deposition: Hf(NMe₂)₄ [tetrakis(dimethylamido)hafnium], after each inhibitor, on two surfaces. The first is bare Mo(110), and the second is amorphous HfO₂ with 6.7 OH per nm²"], "method": "Plane-wave PAW DFT, on periodic slabs. Learned potentials quenched any glass and proposed the poses and paths, and r²SCAN+rVV10 refined the lowest, so it gives the structures, bond lengths and charges. The other functionals' energies are single points on those structures, with hybrids only where the slab has a gap. A lower pose or path may exist, and only a few sorts of first reaction were searched. On a layer those were up to three sorts at what is left of the surface, and one attack on the inhibitor.", "known_errors": "Such calculations failed our test of whether they predict a measured selectivity. A kinetic rule, which we fixed beforehand, turned their energies into a call of growth on one surface, on the other, or with no selectivity. It was right for 22 of 50 published cases (44%), where always saying “no selectivity” is right for 25. Of the 25 selective cases it got 6 and had 3 backwards, and it called 9 of the other 25 selective. Where all the functionals agreed it was right for 19 of 38. On 24 further cases it got 11, as does that same guess. This tests the slabs, the energies and that rule together, and says nothing of any one energy's accuracy. The simpler comparisons of rates that are given here weren't tested themselves, and neither they nor the methods' agreement should be read as a forecast of whether or where a film grows. Each surface is one small, ideal patch, which is taken to stay as it is. A rate is that of the most reactive site that was found, however scarce, so a face with few such sites can seem as reactive as one with many. Steps, grain boundaries, dirt, later reactions, the precursor's decomposition in the gas and the growth of nuclei are left out, so a ratio of first steps' rates isn't a film's selectivity. This method's transition states missed our check against measurements: r²SCAN+rVV10 put 18 of 19, mostly of small molecules on silicon and metals, lower against the gas than experiments do, and was off by 0.38 eV on average (76% of their mean size, or 3.7 decades in a rate at 250 °C), and rev-vdW-DF2 by 0.30 eV (59%). A second check judged r²SCAN+rVV10's mean errors by pass marks that we fixed beforehand. Its measurements are mostly of small molecules, and its desorptions mostly of weakly bound ones, near 200 K. The 55 free-energy barriers to desorption from metals were 22% off, mostly too high, which passes, but is no better than guessing one value for all (rev-vdW-DF2 was 30% off, mostly too low, and misses). Without Au and Ag r²SCAN+rVV10's error is 32%, which would miss. The 31 on bare oxides and graphite were 18% off, which passes (rev-vdW-DF2 was 29% off, and misses). The 20 prefactors of desorption were 1.5 decades off, mostly too high, which only just passes, but is no better than guessing one value for all. The 16 free-energy barriers to a first reaction on metals were 26% off, mostly too low, which misses (rev-vdW-DF2 was 26% off, mostly too low, and misses). The 14 free-energy barriers to a layer's decomposition on metals were 51% off, mostly too high, which misses, and is no better than guessing one value for all (rev-vdW-DF2 was 50% off, and misses). The worst was four times too high, in a perfect layer that left its fragments no free site, and 3 more layers gave no value. The 10 chances that a precursor reacts at a collision were 4.2 decades off, too high in 8, which misses, and is no better than guessing one value for all (rev-vdW-DF2 was 4.0 decades off, too high in 8, and misses). About half of those references are our estimates from the dose that saturates a face, whereas the calculation is for its best site. The 12 chances that H₂ or CH₄ reacts at a collision with a metal were 1.6 decades off, too high in 12, which passes (rev-vdW-DF2 was 1.0 decades off, too high in 10, and passes). The 43 full layers' densities were 27% off, which misses. On metals the outcome was right for 42 of 43 molecules that react on heating, and 18 of 27 that leave whole, which misses. Another 5 of its slowest cases hadn't ended. No rate was checked for a precursor of Mo, Ru or Hf, on a native oxide, or for any precursor on a layer.", "definitions": "Energies are electronic ones, in eV, with no zero-point term. A binding energy, a top and a reaction energy count from the surface and the molecule apart, and are negative where they lie lower. A reaction's top is its highest saddle, or what stands in for one, and its products may lie higher still. Its barrier is that top above the whole molecule's bound state, as it's given. No barrier was searched between that state and the gas or a path's start, so the desorption barrier is taken as the binding's size. A reaction's values are those of the site where its path was followed, and its product may lie lower at another. A table of the fastest reaction's rates takes each method's own fastest at each temperature. But on a layer each reaction's way in from the gas was followed too, and gives the top where it's the harder step. A layer's loss counts from the intact layer, with any co-reactant apart. It's that of one of the better-held molecules, so a weaker one may go sooner, and the last ones later. A method that has no value for it is given r²SCAN+rVV10's in the fates. Those and the uptakes are a freshly dosed layer's, before any co-reactant. A star marks what is bound to the surface, and ·H a molecule or ligand that has taken up a hydrogen.", "rates": {"about": "Rates are by transition-state theory, from each named method's energies on r²SCAN+rVV10's structures, with a value for each temperature. The spread is the range of the methods' logarithms. rev-vdW-DF2 and optB88-vdW are close kin, so their agreement shows little. Gases are ideal, with their translation, rigid rotation, symmetry number and spin. Calculated vibrations are r²SCAN+rVV10's harmonic ones, of the whole molecule and of the surface's light atoms that it engages. A small imaginary one counts as real, and any under 50 cm⁻¹ is raised to that. Estimated vibrations come from a rule of ours, which turns a gas's rigid motions into soft vibrations and is fitted to calculated ones, so their prefactors are only typical ones. On 919 calculated states, most of them outside that fit, it misses the free energy's thermal part by 12% on average (about 13-fold in a rate at 280 °C), and by far more with bulky ligands, so it's shifted to match a like calculated state where there is one. For a bulky precursor that is bonded or reacting on an insulator's layer, that shift instead comes from fits of ours to how tightly its structure is held, made on about 4,000 calculated states. With each face left out in turn, they miss those states' thermal part by 5% on average (about threefold in a rate at 250 °C). They're less sure in the most crowded states, and at a top that is no saddle. On a conductor's layer the same fits are used, and are less sure, since they were made on insulators. They're corrected there by half of their mean miss on the clean face, for that precursor or else for others. Every site is taken to cover 0.2 nm², to match the calculated one, to ignore its neighbours and to trap each molecule that strikes it while it's empty. Desorption follows from that by detailed balance. “At once” marks a constant over kT/h, about 10¹³ s⁻¹, where this theory fails and no spread is given. A reaction's rate is how fast an unreacted site is converted for good, if that were its only reaction. A product can fall back until its by-product leaves, or until a further step uses it up, which is assumed to take a second. Only the time that a site spends unreacted is counted, so a rate can exceed that step's. A reaction with no barrier, whose product lies below the bound molecule, is taken straight from the gas, with no wait as that molecule, so its rate is an upper limit. A layer's group that leaves as a molecule counts as lost only once it's in the gas. An H atom that splits off an arriving molecule on a metal is assumed not to return. The rate includes the wait for a molecule, so it can't exceed the collisions, and methods that all reach that limit may still differ on the barrier. Tunnelling, other conformers and a weakly bound molecule's free gliding are left out, so the spread isn't the whole error. These are single steps on an ideal face, and not rates of growth.", "celsius": [150, 250, 350], "pressures_Pa": {"precursor": 10, "inhibitor": 100, "co-reactant": 100}}, "surfaces": {"Mo(110)": {"is": "bare Mo(110)", "work_function_eV": {"r²SCAN+rVV10": 4.74}}, "HfO₂": {"is": "amorphous HfO₂ with 6.7 OH per nm²", "note": "This is one patch of 1.2 nm² of one glass, whose sites differ from each other and from other patches'.", "slab's_band_edges_from_the_vacuum_eV": {"r²SCAN+rVV10": {"highest_filled": -5.69, "lowest_empty": -1.4}, "HSE06-D3(BJ)": {"highest_filled": -6.39, "lowest_empty": -1.07}}}}, "precursor_on_the_clean_surfaces": {"Mo(110)": {"cell": "1.12 nm², 64 atoms before the gas, 3×3 k-points and 510 eV", "whole_molecule": {"held_by": "3 bonds between its Hf and the face's Mo and 3 bonds between its N and the face's Mo", "shortest_distances_Å": {"its Hf to the face's Mo": 2.95, "its N to the face's Mo": 2.3}, "its_most_stretched_bond": "Hf–N, by 7%", "bader_charge_of_the_bound_molecule_e": -0.42, "binding_energy_eV": {"r²SCAN+rVV10": -3.72, "rev-vdW-DF2": -3.24, "optB88-vdW": -3.25, "spread": "0.48 eV (13%)"}, "vibrations": "calculated", "desorption": {"log10_rate_constant_per_second": {"r²SCAN+rVV10": [-20.9, -12.5, -6.8], "rev-vdW-DF2": [-15.3, -7.9, -3.0], "optB88-vdW": [-15.4, -8.0, -3.0], "spread": [5.6, 4.6, 3.8]}}}, "fastest_reaction_by_r²SCAN+rVV10_at_250_C": {"equation": "Hf(NMe₂)₄ → C₈H₂₃HfN₄* + H*, by C–H scission", "sort": "scission of one of its C–H bonds", "lengths_at_its_top_Å": {"C–H, parting": 1.51}, "bader_charge_of_the_gas's_atoms_at_its_end_e": -1.26, "barrier_eV": {"r²SCAN+rVV10": 0.47, "rev-vdW-DF2": 0.42, "optB88-vdW": 0.48, "spread": "0.06 eV (13%)"}, "reaction_energy_eV": {"r²SCAN+rVV10": -4.46, "rev-vdW-DF2": -3.91, "optB88-vdW": -3.82, "spread": "0.64 eV (14%)"}, "vibrations": "calculated"}, "log10_rate_of_the_fastest_reaction_per_site_per_second": {"r²SCAN+rVV10": [4.1, 4.1, 4.0], "rev-vdW-DF2": [4.1, 4.1, 4.0], "optB88-vdW": [4.1, 4.1, 4.0], "spread": [0.0, 0.0, 0.0]}, "other_reactions": [{"equation": "Hf(NMe₂)₄ → Hf(NMe₂)₃* + NMe₂*", "doubts": ["Some of these results are doubtful; see the notes after them."], "r²SCAN+rVV10": {"reaction_energy_eV": -3.84}, "notes_on_the_results": {"doubts": ["At 250 °C its product mostly falls back.", "One of its bonds parts where no saddle was located, so its saddle is that of another stage."]}}]}, "HfO₂": {"cell": "1.19 nm², 105 atoms before the gas, 1×1 k-points and 540 eV", "doubts": ["Some of these results are doubtful; see the notes after them."], "whole_molecule": {"held_by": "1 bond between its Hf and the face's O, 1 bond between its N and the face's Hf and 1 hydrogen bond between its N and the face's H", "shortest_distances_Å": {"its Hf to the face's O": 2.13, "its N to the face's Hf": 2.33, "its N to the face's H": 1.88}, "its_most_stretched_bond": "Hf–N, by 11%", "bader_charge_of_the_bound_molecule_e": 0.07, "binding_energy_eV": {"r²SCAN+rVV10": -2.19, "rev-vdW-DF2": -1.83, "optB88-vdW": -2.14, "HSE06-D3(BJ)": -2.18, "ωB97M-V": -2.24, "spread": "0.41 eV (19%)"}, "vibrations": "calculated", "desorption": {"log10_rate_constant_per_second": {"r²SCAN+rVV10": [-2.5, 2.2, 5.5], "rev-vdW-DF2": [1.7, 5.7, 8.3], "optB88-vdW": [-1.9, 2.7, 5.9], "HSE06-D3(BJ)": [-2.4, 2.3, 5.5], "ωB97M-V": [-3.2, 1.7, 5.0], "spread": [4.9, 4.0]}}}, "fastest_reaction_by_r²SCAN+rVV10_at_250_C": {"equation": "O–H* + Hf(NMe₂)₄ → O–Hf(NMe₂)₃* + HNMe₂", "doubts": ["Some of these results are doubtful; see the notes after them."], "sort": "exchange of its NMe₂ with the face's O–H", "lengths_at_its_top_Å": {"O–H, parting": 1.1, "H–N, forming": 1.5, "Hf–O, forming": 2.56}, "barrier_eV": {"r²SCAN+rVV10": 0.13, "rev-vdW-DF2": 0.16, "optB88-vdW": 0.12, "HSE06-D3(BJ)": 0.13, "ωB97M-V": 0.11, "spread": "0.05 eV (38%)"}, "desorption_barrier_of_the_by_product_eV": {"r²SCAN+rVV10": 1.08, "rev-vdW-DF2": 0.94, "optB88-vdW": 1.08, "HSE06-D3(BJ)": 0.92, "ωB97M-V": 1.17, "spread": "0.25 eV (23%)"}, "vibrations": "calculated and estimated", "notes_on_the_results": {"doubts": ["Another proposed path, which might be lower, came to nothing in DFT."]}}, "log10_rate_of_the_fastest_reaction_per_site_per_second": {"r²SCAN+rVV10": [4.1, 4.1, 4.0], "rev-vdW-DF2": [4.1, 4.1, 3.9], "optB88-vdW": [4.1, 4.1, 4.0], "HSE06-D3(BJ)": [4.1, 4.1, 4.0], "ωB97M-V": [4.1, 4.1, 4.0], "spread": [0.0, 0.0, 0.1]}, "other_reactions": [{"equation": "Hf(NMe₂)₄ → HfC₈H₂₄N₄(H)*, with what it took from the face in brackets", "no_result": "DFT followed it, but its top, its product or its rate was unsound, so its values are left out. As calculated it wasn't clearly faster than those that are given, though it might be."}, {"equation": "Hf(NMe₂)₄ → Hf(NMe₂)₃* + NMe₂*", "no_result": "DFT followed it, but its top, its product or its rate was unsound, so its values are left out. As calculated it wasn't clearly faster than those that are given, though it might be."}], "notes_on_the_results": {"doubts": ["The face has rearranged under the bound molecule, in that 1 of its Hf–O bonds parted. The binding includes that, and no barrier to it was searched for."]}}}, "inhibitor_on_the_clean_surfaces": {"Mo(110)": {"cell": "1.12 nm², 64 atoms before the gas, 3×3 k-points and 540 eV", "doubts": ["Some of these results are doubtful; see the notes after them."], "whole_molecule": {"held_by": "1 bond between its C and the face's Mo and 4 bonds between its O and the face's Mo", "shortest_distances_Å": {"its C to the face's Mo": 2.16, "its O to the face's Mo": 2.13}, "its_most_stretched_bond": "C–O, by 20%", "bader_charge_of_the_bound_molecule_e": -1.01, "binding_energy_eV": {"r²SCAN+rVV10": -1.94, "rev-vdW-DF2": -1.69, "optB88-vdW": -1.72, "spread": "0.25 eV (13%)"}, "vibrations": "calculated", "desorption": {"log10_prefactor_per_second_at_250_C": 18.7, "log10_rate_constant_per_second": {"r²SCAN+rVV10": [-4.0, 0.3], "rev-vdW-DF2": [-1.0, 2.8, 5.3], "optB88-vdW": [-1.4, 2.5, 5.1]}}}, "fastest_reaction_by_r²SCAN+rVV10_at_250_C": {"equation": "AcOH → C₂H₃O* + O* + H*, in which further bonds part too", "sort": "scission of its O–H bond", "lengths_at_its_top_Å": {"O–H, parting": 1.26}, "bader_charge_of_the_gas's_atoms_at_its_end_e": -2.68, "barrier_eV": {"r²SCAN+rVV10": 0.53, "rev-vdW-DF2": 0.48, "optB88-vdW": 0.53, "spread": "0.05 eV (9%)"}, "top_eV": {"r²SCAN+rVV10": -1.41, "rev-vdW-DF2": -1.21, "optB88-vdW": -1.19, "spread": "0.22 eV (16%)"}, "reaction_energy_eV": {"r²SCAN+rVV10": -4.46, "rev-vdW-DF2": -4.04, "optB88-vdW": -4.04, "spread": "0.42 eV (9%)"}, "vibrations": "calculated", "log10_prefactor_per_second_at_250_C": 13.1, "notes_on_the_results": {"doubts": ["Bonds other than its own changed too, and the energies include that."]}}, "log10_rate_of_the_fastest_reaction_per_site_per_second": {"r²SCAN+rVV10": [5.5, 5.5], "rev-vdW-DF2": [5.5, 5.5], "optB88-vdW": [5.5, 5.5]}, "other_reactions": [{"equation": "AcOH → C₂H₃O₂* + H*, by C–H scission", "doubts": ["Some of these results are doubtful; see the notes after them."], "r²SCAN+rVV10": {"reaction_energy_eV": -2.2}, "notes_on_the_results": {"doubts": ["Its reaction energy is that of a lower form of the product, to which no way was calculated."]}}], "notes_on_the_results": {"doubts": ["The bound molecule has a bond far longer than in the gas (C–O, by 20%), so it's only loosely called whole."]}}, "HfO₂": {"cell": "1.19 nm², 105 atoms before the gas, 1×1 k-points and 540 eV", "whole_molecule": {"held_by": "1 bond between its O and the face's Hf and 1 hydrogen bond between its H and the face's O", "shortest_distances_Å": {"its O to the face's Hf": 2.34, "its H to the face's O": 1.51}, "its_most_stretched_bond": "O–H, by 7%", "bader_charge_of_the_bound_molecule_e": -0.03, "binding_energy_eV": {"r²SCAN+rVV10": -1.33, "rev-vdW-DF2": -1.14, "optB88-vdW": -1.29, "HSE06-D3(BJ)": -1.31, "ωB97M-V": -1.31, "spread": "0.19 eV (14%)"}, "vibrations": "calculated", "desorption": {"log10_prefactor_per_second_at_250_C": 17.5, "log10_rate_constant_per_second": {"r²SCAN+rVV10": [2.5, 7.3], "rev-vdW-DF2": [4.8, 7.2, 8.9], "optB88-vdW": [3.0, 5.8, 7.7], "HSE06-D3(BJ)": [2.8, 5.6, 7.5], "ωB97M-V": [2.7, 5.6, 7.5]}}}, "fastest_reaction_by_r²SCAN+rVV10_at_250_C": {"equation": "OH* + AcOH → OAc* + H₂O", "sort": "condensation of its O–H with the face's O–H group", "lengths_at_its_top_Å": {"O–H, parting": 1.2, "H–O, forming": 1.23, "Hf–O, forming": 2.49}, "barrier_eV": {"r²SCAN+rVV10": 0.17, "rev-vdW-DF2": 0.2, "optB88-vdW": 0.23, "HSE06-D3(BJ)": 0.21, "ωB97M-V": 0.27, "spread": "0.10 eV (59%)"}, "top_eV": {"r²SCAN+rVV10": -1.16, "rev-vdW-DF2": -0.94, "optB88-vdW": -1.06, "HSE06-D3(BJ)": -1.1, "ωB97M-V": -1.04, "spread": "0.22 eV (19%)"}, "reaction_energy_with_the_by_product_in_the_gas_eV": {"r²SCAN+rVV10": -0.66, "rev-vdW-DF2": -0.55, "optB88-vdW": -0.63, "HSE06-D3(BJ)": -0.63, "ωB97M-V": -0.67, "spread": "0.12 eV (18%)"}, "desorption_barrier_of_the_by_product_eV": {"r²SCAN+rVV10": 0.53, "rev-vdW-DF2": 0.41, "optB88-vdW": 0.46, "HSE06-D3(BJ)": 0.51, "ωB97M-V": 0.46, "spread": "0.12 eV (23%)"}, "vibrations": "calculated and estimated", "log10_prefactor_per_second_at_250_C": 13.1}, "log10_rate_of_the_fastest_reaction_per_site_per_second": {"r²SCAN+rVV10": [5.5, 5.5], "rev-vdW-DF2": [5.5, 5.5], "optB88-vdW": [5.5, 5.5], "HSE06-D3(BJ)": [5.5, 5.5], "ωB97M-V": [5.5, 5.5]}, "other_reactions": [{"equation": "AcOH → OAc* + H*, by O–H scission", "r²SCAN+rVV10": {"reaction_energy_eV": -1.57}, "notes_on_the_results": {"doubts": ["No barrier was found.", "At 250 °C its product mostly falls back."]}}]}}, "inhibitor_layers": {"Mo(110)": {"form": "a layer of C₂H₃O and O from AcOH, held by C–Mo and O–Mo bonds (AcOH → C₂H₃O* + O* + ½ H₂)", "doubts": ["Some of these results are doubtful; see the notes after them."], "molecules_in_the_cell": 6, "molecules_per_nm2": 3.9, "height_Å": 3.7, "bonds_to_the_face_of_its_largest_fragment": {"C–Mo": {"for_each_molecule": 2.8, "mean_Å": 2.27}, "O–Mo": {"for_each_molecule": 2.7, "mean_Å": 2.21}}, "share_of_the_face_hidden_from_above": 0.85, "widest_opening_from_above_Å": 1.7, "widest_opening_with_one_missing_Å": 2.7, "energy_of_adding_the_first_eV": {"r²SCAN+rVV10": -3.98, "rev-vdW-DF2": -3.7, "optB88-vdW": -3.73, "spread": "0.28 eV (7%)"}, "loss_by_heat": {"equation": "C₂H₃O* → CH₃* + CO*", "doubts": ["An acid's layer on a metal may also decompose by C–O or C–H scission, which wasn't searched, and so may go far sooner than this.", "Some of these results are doubtful; see the notes after them."], "vibrations": "calculated and estimated", "notes_on_the_results": {"doubts": ["By r²SCAN+rVV10 at 250 °C its product mostly falls back, so its rate of crossing is an upper limit on its decomposing by this path.", "In C₂H₃O* → CH₃* + CO* nothing was followed to the gas. Its products lie where the path ended, which may be far above their lowest places. So the molecule may decompose nearly as fast as it crosses that top."]}}, "loss_by_H₂O": {"equation": "C₂H₃O* + H₂O → C₂H₄O + OH*", "doubts": ["Some of these results are doubtful; see the notes after them."], "vibrations": "calculated", "notes_on_the_results": {"doubts": ["The layer is crowded, in that its weakest molecule gains 1.1 eV less than a lone one in r²SCAN+rVV10. Any one molecule's loss can relieve that, so a fast loss may only thin the layer."]}}, "notes_on_the_results": {"doubts": ["A lone molecule's first product reacted further as DFT relaxed it, and the layer is of what it became. In a crowded layer that might not happen."]}}, "HfO₂": {"height_Å": 2.2, "bonds_to_the_face": {"C–Hf": {"for_each_molecule": 0.2, "mean_Å": 2.74}, "O–Hf": {"for_each_molecule": 2.4, "mean_Å": 2.26}}, "share_of_the_face_hidden_from_above": 0.95, "widest_opening_with_one_missing_Å": 1.4, "energy_of_adding_the_first_eV": {"r²SCAN+rVV10": -0.66, "rev-vdW-DF2": -0.55, "optB88-vdW": -0.63, "HSE06-D3(BJ)": -0.63, "ωB97M-V": -0.67, "spread": "0.12 eV (18%)"}, "loss_by_H₂O": {"equation": "C₂H₃O₂* + H₂O → AcOH + OH*", "doubts": ["Where a top has no imaginary vibration, its softest one is taken as the reaction's.", "Some of these results are doubtful; see the notes after them."], "vibrations": "calculated", "notes_on_the_results": {"doubts": ["Another proposed path, which might be lower, came to nothing in DFT.", "Its top has no imaginary vibration among the atoms that were moved, so it's very flat, or needs more of the face to move.", "The layer is crowded, in that its weakest molecule gains 0.8 eV less than a lone one in r²SCAN+rVV10. Any one molecule's loss can relieve that, so a fast loss may only thin the layer."]}}, "notes_on_the_results": {"doubts": ["At 200 °C, with the inhibitor at 100 Pa and what it gives off at 0.1 Pa, this layer's free energy is about 0.3 eV a cell above that of a layer of 7 molecules, by r²SCAN+rVV10 and a lone molecule's thermal terms. So it would fill only with more of the inhibitor, or less of that gas."]}}}, "precursor_on_a_full_layer": {"Mo(110)": {"note": "These take the layer as given, though r²SCAN+rVV10 doesn't show it to stay at 250 or 350 °C.", "cell": "1.54 nm², with 130 atoms in the slab and its layer, 2×2 k-points and a cutoff of 540 eV", "whole_molecule": {"held_by": "no bond or hydrogen bond, going by distances", "shortest_distances_Å": {"its H to an inhibitor's O": 2.42}, "height_of_its_Hf_above_the_undisturbed_layer's_highest_heavy_atom_Å": 2.8, "bader_charge_of_the_bound_molecule_e": 0.03, "binding_energy_eV": {"r²SCAN+rVV10": -0.94, "rev-vdW-DF2": -0.76, "optB88-vdW": -1.08, "spread": "0.32 eV (34%)"}, "vibrations": "estimated", "desorption": {"log10_prefactor_per_second_at_250_C": 19.1, "log10_rate_constant_per_second": {"r²SCAN+rVV10": [9.2, 11.1, 12.4], "rev-vdW-DF2": [11.3, 12.8, "at once"], "optB88-vdW": [7.6, 9.8, 11.3], "spread": [3.7, 3.0, null]}}}, "fastest_reaction_by_r²SCAN+rVV10_at_250_C": {"equation": "Hf(NMe₂)₄ → C₈H₂₃HfN₄* + H*, by C–H scission", "doubts": ["Some of these results are doubtful; see the notes after them."], "sort": "scission of one of its C–H bonds", "lengths_at_its_top_Å": {"C–H, parting": 1.51}, "barrier_eV": {"r²SCAN+rVV10": 0.92, "rev-vdW-DF2": 1.06, "optB88-vdW": 1.0, "spread": "0.14 eV (15%)"}, "top_eV": {"r²SCAN+rVV10": -0.02, "rev-vdW-DF2": 0.29, "optB88-vdW": -0.08, "spread": "0.37 eV"}, "vibrations": "estimated", "log10_prefactor_per_second_at_250_C": 9.5, "notes_on_the_results": {"doubts": ["By r²SCAN+rVV10 at 250 °C its H could return within a second, so its rate holds only if that H is carried off.", "Its product has a HfC₈H₂₃N₄ with no bond to the face or the layer. Whether that would stay wasn't calculated."]}}, "log10_rate_of_the_fastest_reaction_per_site_per_second": {"r²SCAN+rVV10": [-3.8, -4.6, -4.7], "rev-vdW-DF2": [-8.0, -7.6, -7.2], "optB88-vdW": [-3.5, -3.9, -4.2], "spread": [4.5, 3.7, 3.0]}, "other_reactions": [{"equation": "Hf(NMe₂)₄ → Hf(NMe₂)₃* + NMe₂*", "doubts": ["Some of these results are doubtful; see the notes after them."], "notes_on_the_results": {"doubts": ["Its saddle wasn't followed down to the reactants and the products."]}}, {"equation": "[C₂H₃O]* + Hf(NMe₂)₄ → NMe₂* + [C₂H₃O]Hf(NMe₂)₃*, where the inhibitor's group is in square brackets", "notes_on_the_results": {"doubts": ["At 250 °C its product mostly falls back."]}}]}, "HfO₂": {"cell": "1.19 nm², with 145 atoms in the slab and its layer, 1×1 k-points and a cutoff of 540 eV", "whole_molecule": {"held_by": "bonding of its Hf to an inhibitor's O", "shortest_distances_Å": {"its Hf to an inhibitor's O": 2.33}, "height_of_its_Hf_above_the_undisturbed_layer's_highest_heavy_atom_Å": 1.8, "bader_charge_of_the_bound_molecule_e": 0.0, "binding_energy_eV": {"r²SCAN+rVV10": -1.04, "rev-vdW-DF2": -0.87, "optB88-vdW": -1.19, "HSE06-D3(BJ)": -1.01, "ωB97M-V": -1.14, "spread": "0.32 eV (31%)"}, "vibrations": "estimated", "desorption": {"log10_prefactor_per_second_at_250_C": 20.9, "log10_rate_constant_per_second": {"r²SCAN+rVV10": [9.7, 11.8, "at once"], "rev-vdW-DF2": [11.7, "at once", "at once"], "optB88-vdW": [7.9, 10.4, 12.1], "HSE06-D3(BJ)": [10.1, 12.2, "at once"], "ωB97M-V": [8.6, 10.9, 12.5], "spread": [3.8, null, null]}}}, "reactions": "The layer leaves no site for exchange of its NMe₂ with the face's O–H. The layer leaves no site for a reaction in which the face's O–H bond parts. The clean face's reaction Hf(NMe₂)₄ → Hf(NMe₂)₃* + NMe₂* wasn't searched here. The products of an attack at the O that anchors the inhibitor, with a ligand going to the face's Hf didn't keep their bonds as DFT relaxed them."}}, "precursor_on_a_layer_with_one_molecule_missing": {"Mo(110)": {"note": "These take the layer as given, though r²SCAN+rVV10 doesn't show it to stay at 250 or 350 °C.", "cell": "1.54 nm², with 123 atoms in the slab and its layer, 2×2 k-points and a cutoff of 540 eV", "not_searched": ["No further reaction was searched, since in the learned potential the precursor reacts freely with the face itself."], "whole_molecule": {"held_by": "bonding of its Hf to an inhibitor's O, bonding of its N to the face's Mo and bonding of its Hf to the face's Mo", "shortest_distances_Å": {"its Hf to an inhibitor's O": 2.25, "its N to the face's Mo": 2.25}, "height_of_its_Hf_above_the_undisturbed_layer's_highest_heavy_atom_Å": 0.2, "bader_charge_of_the_bound_molecule_e": 0.21, "binding_energy_eV": {"r²SCAN+rVV10": -1.76, "rev-vdW-DF2": -1.28, "optB88-vdW": -1.66, "spread": "0.48 eV (27%)"}, "vibrations": "estimated", "desorption": {"log10_prefactor_per_second_at_250_C": 24.4, "log10_rate_constant_per_second": {"r²SCAN+rVV10": [7.4, 10.1], "rev-vdW-DF2": [9.0, 12.0, "at once"], "optB88-vdW": [4.5, 8.3, 10.9]}}}, "fastest_reaction_by_r²SCAN+rVV10_at_250_C": {"equation": "Hf(NMe₂)₄ → C₈H₂₃HfN₄* + H*, by C–H scission", "doubts": ["Some of these results are doubtful; see the notes after them."], "sort": "scission of one of its C–H bonds", "lengths_at_its_top_Å": {"C–H, parting": 1.42}, "barrier_eV": {"r²SCAN+rVV10": 0.31, "rev-vdW-DF2": 0.28, "optB88-vdW": 0.38, "spread": "0.10 eV (32%)"}, "vibrations": "estimated", "log10_prefactor_per_second_at_250_C": 13.1, "notes_on_the_results": {"doubts": ["Its saddle wasn't followed down to the reactants and the products."]}}}}, "run_times": {"about": "Measured hours of all the calculations that this pair draws on, most of which other records share. A card is a GPU.", "programs": ["dft", "dft", "PET-MAD-S 1.6.0", "simple-dftd3 1.7"], "r²SCAN+rVV10": {"core_hours": 1297.02}, "rev-vdW-DF2": {"core_hours": 160.06}, "optB88-vdW": {"core_hours": 156.44}, "HSE06-D3(BJ)": {"core_hours": 7.78, "card_hours": 0.3}, "ωB97M-V": {"core_hours": 29.81, "card_hours": 0.62}, "searches, and other runs": {"core_hours": 577.91, "card_hours": 0.35}}}